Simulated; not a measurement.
{"formula": "Co2Mn3Ti(PO4)6", "space_group": "P1", "property": "Bader charges", "method": {"name": "r²SCAN+U (U = 2.3 eV on Co, 1.7 eV on Mn and 1.4 eV on Ti), with Bader's analysis of the density", "program": "our DFT code", "known_error": "In our tests on over 100 crystals, our DFT code's and VASP's mean charges of an element differed by 0.01 e in the median, and by about 0.3 e at most, in perchlorates, where our DFT code's match a calculation with all the electrons."}, "notes": ["Sites are numbered by element in the order of the structure's list, and are given only where an element's atoms differ by 0.05 e or more.", "A Bader charge is not an oxidation state: in a salt it's usually smaller, and in an alloy it also counts how the atoms share the space.", "Our own script averages the atoms' charges, and gives any maximum of the density on a bond between two like atoms of a non-metal or metalloid to those atoms.", "The remaining notes are on the crystal's structure and ground state.", "In our tests on oxides, the gap in r²SCAN with a U missed measured ones by 0.5 eV on average, and was about as often too wide as too narrow.", "r²SCAN+U can choose the wrong magnetic order, or give one to a crystal that really has none.", "With a U, an order of the d orbitals can distort a crystal far more than it really does."], "caution": "The crystal's structure or ground state is in some doubt; see the notes after the results.", "structure": {"cell": {"a": 8.254, "b": 8.44, "c": 8.509, "alpha": 119.69, "beta": 118.85, "gamma": 90}, "sites": [["Co", "1a", 0, 0, 0], ["Co", "1a", 0.4966, 0.4972, 0.9922], ["Mn", "1a", 0.1326, 0.8549, 0.7058], ["Mn", "1a", 0.3575, 0.6428, 0.2844], ["Mn", "1a", 0.8539, 0.1403, 0.2781], ["Ti", "1a", 0.6419, 0.3575, 0.7083], ["P", "1a", 0.044, 0.5341, 0.7747], ["P", "1a", 0.2434, 0.0393, 0.4953], ["P", "1a", 0.4558, 0.2547, 0.2108], ["P", "1a", 0.5415, 0.7559, 0.7969], ["P", "1a", 0.7451, 0.9539, 0.4895], ["P", "1a", 0.9508, 0.4531, 0.2004], ["O", "1a", 0.0428, 0.7317, 0.8062], ["O", "1a", 0.0782, 0.0571, 0.3147], ["O", "1a", 0.1142, 0.4875, 0.1739], ["O", "1a", 0.1859, 0.0073, 0.6233], ["O", "1a", 0.2433, 0.5497, 0.9426], ["O", "1a", 0.2584, 0.0999, 0.0539], ["O", "1a", 0.3028, 0.8791, 0.3692], ["O", "1a", 0.3784, 0.816, 0.8217], ["O", "1a", 0.403, 0.2379, 0.6646], ["O", "1a", 0.4443, 0.4177, 0.1741], ["O", "1a", 0.5154, 0.3315, 0.4427], ["O", "1a", 0.5189, 0.7028, 0.59], ["O", "1a", 0.5619, 0.59, 0.8317], ["O", "1a", 0.5837, 0.7581, 0.3119], ["O", "1a", 0.6134, 0.1817, 0.1769], ["O", "1a", 0.6728, 0.1129, 0.5993], ["O", "1a", 0.7443, 0.919, 0.9822], ["O", "1a", 0.7497, 0.4227, 0.0102], ["O", "1a", 0.8103, 0.9947, 0.3699], ["O", "1a", 0.8886, 0.4899, 0.8101], ["O", "1a", 0.9084, 0.9467, 0.6767], ["O", "1a", 0.9399, 0.2528, 0.1704], ["O", "1a", 0.9746, 0.6068, 0.4066], ["O", "1a", 0.9927, 0.3742, 0.5494]], "relaxed_in": "r²SCAN+U (U = 2.3 eV on Co, 1.7 eV on Mn and 1.4 eV on Ti)", "starting_structure": "a calculated one from the Alexandria database"}, "values": {"mean_charges_e": {"Co": 1.52, "Mn": 2.04, "Ti": 2.49, "P": 3.9, "O": -1.46}, "charges_of_unlike_sites_e": {"Mn1": 1.98, "Mn2": 1.99, "Mn3": 2.14, "O1": -1.46, "O2": -1.4, "O3": -1.46, "O4": -1.48, "O5": -1.51, "O6": -1.52, "O7": -1.47, "O8": -1.48, "O9": -1.48, "O10": -1.46, "O11": -1.44, "O12": -1.52, "O13": -1.48, "O14": -1.46, "O15": -1.42, "O16": -1.45, "O17": -1.4, "O18": -1.48, "O19": -1.43, "O20": -1.44, "O21": -1.46, "O22": -1.4, "O23": -1.54, "O24": -1.43}, "mean_basin_volumes_Å3": {"Co": 10.8, "Mn": 7.4, "Ti": 6.7, "P": 2.8, "O": 14.9}}, "ground_state": {"method": "r²SCAN+U", "program": "our DFT code", "energy_above_hull_meV_per_atom": 34, "magnetic_order": "ferrimagnetic", "kind_of_order_is_decided_in_this_method": false}, "notes_on_the_results": {"notes": ["The remaining notes are on the crystal's structure and ground state.", "The crystal's relaxation began in space group R3 with 36 atoms in the primitive cell, and didn't keep that symmetry.", "The magnetic order is undecided, since the lowest states are too close to rank with confidence."]}, "run_times": {"this_property": ["Our DFT code, r²SCAN+U single point with Bader charges (36 atoms, 180 k-points, spin-polarised): 5.7 min on 16 vCPUs (AMD EPYC)."]}}